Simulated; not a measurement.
{"formula": "HfCo3B", "space_group": "Pm-3m", "property": "orbital make-up of the electronic states", "method": {"name": "r²SCAN, with Löwdin's projections of the states", "program": "our DFT code", "known_error": "In our tests on 61 crystals, our DFT code and VASP agreed within 0.05 eV on a centre and 1 point on a share nine times in ten, but another choice of orbitals often changes a share by 10 to 60% of itself, and typically moves a centre by 0.1 eV, or by 0.3 for an early metal's d and 0.7 for a metal's p."}, "notes": ["Our DFT code projects the states on free atoms' orbitals, made orthogonal by Löwdin's method, and our own script averages over energy, so counts and shares are approximate.", "A shell's centre is the mean energy of the middle 80% of its filled states, over all its element's atoms, and its marks are the means around their 10% and 90% points. Its count includes its share of the bonds, so a formally empty shell has one too.", "Energies are from the Fermi level, and states are counted down to −12 eV, or −17 for Hf 5d and B 2p. A shell may have gaps between its marks, so its centre is a mean and needn't be a level. Weight in a distant band can pull a mark far out, and the centre too.", "Densities of states are of both spins, and are converged to about 5%, except beside narrow peaks and in dips. Those at the Fermi level are averaged over about 0.1 eV, so beside a steep edge they take in its tail.", "The rest of the states lies in shells that aren't named, such as most elements' outer s, or in no orbital, as between the atoms. Most metals' empty p shells aren't projected on, so their neighbours' counts and shares take in part of that weight.", "These states are calculated without spin–orbit coupling, which would split Hf 5d.", "The remaining notes are on the crystal's structure and ground state.", "r²SCAN puts the magnetic metals Cr, Fe and Co too low in energy beside many of their compounds, so one that has been made can seem unstable, most of all where that element is among its competing phases.", "r²SCAN can give a metal moments that are too large, or that the real one lacks, and can choose the wrong order."], "caution": "The crystal's structure or ground state is in some doubt; see the notes after the results.", "values": {"filled_shells": {"Hf 5d": {"electrons_per_atom": 3.0, "centre_eV": -3.12, "lower_mark_eV": -5.9, "upper_mark_eV": -1.4}, "Co 3d": {"electrons_per_atom": 7.9, "centre_eV": -2.31, "lower_mark_eV": -4.5, "upper_mark_eV": -0.9}, "B 2p": {"electrons_per_atom": 2.8, "centre_eV": -4.85, "lower_mark_eV": -6.5, "upper_mark_eV": -2.3}}, "states_at_the_fermi_level_per_eV_per_atom": 0.25, "mean_states_per_eV_per_atom_in_ranges_from_the_fermi_level": {"−1.5 to 0 eV": 1.05, "−0.3 to 0 eV": 0.42, "0 to 0.3 eV": 0.12, "0 to 1.5 eV": 0.65}, "shares_at_the_fermi_level_percent": {"Co 3d": 89, "B 2p": 3, "Hf 5d": 3, "the rest": 4}, "states_at_the_fermi_level_per_eV_per_atom_of_its_element": {"Hf 5d": 0.037, "Co 3d": 0.38, "B 2p": 0.042}}, "structure": {"cell": {"a": 3.841}, "sites": [["Hf", "1a", 0, 0, 0], ["Co", "3c", 0, 0.5, 0.5], ["B", "1b", 0.5, 0.5, 0.5]], "relaxed_in": "r²SCAN", "starting_structure": "a calculated one from the Alexandria database"}, "ground_state": {"method": "r²SCAN", "program": "our DFT code", "energy_above_hull_meV_per_atom": 120, "magnetic_order": "antiferromagnetic"}, "notes_on_the_results": {"notes": ["Within 1.5 eV of the Fermi level the density of states, per eV and atom and averaged over about 0.1 eV, is highest (2.52) at −1.20 eV. It stays above half of that from −1.83 to −1.02 eV, which reaches beyond those 1.5 eV. Within 1.5 eV of the Fermi level it is lowest (0.11) at +0.15 eV.", "The remaining notes are on the crystal's structure and ground state.", "In its magnetic order, a distortion strains the crystal by up to 1.8%, which is averaged out in the structure that is given."]}, "run_times": {"this_property": ["Our DFT code, r²SCAN single point with density of states (10 atoms, 8×8×8 k-mesh, 15×15×15 k-mesh for the density of states, spin-polarised): 59 s on 16 vCPUs (Intel Xeon)."]}}